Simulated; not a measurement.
{"property": "binding energies and charge levels of a defect pair", "host": "wurtzite AlN", "formula": "AlN", "space_group": "P6_3mc", "defect": "Hf on a site of Al next to Zn on a site of Al", "symbol": "Hf_Al–Zn_Al", "method": "The defects' values and the gaps are calculated by DFT, and not measured. The main ones are the hybrid HSE06's, with PBE0's and r²SCAN's beside them where those were obtained. The program is the DFT code, a plane-wave PAW code, at 420 eV, with one mean-value k-point in each supercell. In every functional the cell is held at r²SCAN's lattice, and the host's sites and the distances between them are r²SCAN's. At each charge r²SCAN relaxed many starts in the small cell (sites, bonds made or broken, spins and random moves), and the best of those in the main cell. HSE06 then relaxed the best few at the charges that might be stable, with further starts where a carrier might settle on one atom. PBE0, whose gap is wider, relaxed HSE06's lowest states again. Charged cells have Kumagai and Oba's correction (Phys. Rev. B 89, 195205), by our own code, with the static permittivity. Band edges are the perfect crystal's in the same functional, a hybrid's from a coarse mesh plus r²SCAN's change to a fine one, and they aren't shifted to the measured gap. As a check of the size, r²SCAN's lowest structures were relaxed again in the large cell. There is no spin–orbit coupling, dispersion term or vibrational energy. Each run's spin is collinear and fixed. Open shells with no net spin were tried only on dangling bonds in a covalent crystal, or where some moments had turned over by themselves. Holes on separate anions were mostly tried only with parallel spins, so their net spin is undecided.", "known_error": "Against 60 measured levels of pairs, most of them in Si and none a deep one in an oxide, this method's HSE06 missed by 0.09 eV on average and by at most 0.42, so close levels or spins may be in the wrong order, and 14 of the 60 came out metastable or at or beyond a band's edge. Against 18 measured binding energies HSE06 missed by 0.21 eV on average and by at most 0.74, nearly always binding too strongly. Other functionals' values weren't checked against measurements. Levels in wide-gap oxides and nitrides are probably less sure, since they move with the share of exact exchange. The large cell moved about 95% of r²SCAN's levels and bindings by 0.09 eV or less, though it tends to move a layered host's further. Searching 61 defects again, with three times the random moves, found a lower state in HSE06 for 5 of them, by 0.2 to 0.5 eV, and at 7 of 183 stable charges.", "definitions": "The two parts are nearest neighbours of their kinds of site, and an interstitial lies beside its partner or on an atom beside it. A binding energy is the separate parts' energy less the pair's, so it's positive where they attract. At a fixed charge the parts share it in the cheapest way that their counted states allow, which may leave a hole (h⁺) or an electron (e⁻) to the crystal. At a given Fermi level each has its own stable charge, and electrons come and go at that level. A neutral defect is the lowest of its neutral state and its charged ones with their carriers given to the crystal, at the band's edge or self-trapped. Each charge has the lowest sites, shape and spin that were found for it, so a level may join states on unlike sites. Levels are thermodynamic. Stable charges, structures and unlabelled values are HSE06's. A level at or just beyond an edge is of a localised state, and may lie inside the real gap, above all where HSE06's is too narrow. Another functional's values are for the same charges, from its own valence band, and may lie outside its own gap. They're left out where no such state was obtained in it, or its lowest isn't counted. A state isn't counted if a carrier has over 30% of its weight spread on the far half of the atoms, so shallow, hydrogen-like levels are missing, and such a donor or acceptor shows as charged across the gap. Nor is one in which the host breaks down at an extreme charge, by joining its anions with more holes than the parts bring or by further atoms leaving their sites, though most that have a milder charge's shape do count, as do most pairs with v_O at +2. Such states weren't searched in full. A state's energy is its cell's less the perfect cell's, with its electrons exchanged at the valence band's top and no reservoir for its atoms. Its nearest atoms are in Å from its middle. An atom's moment is the spin in its share of the cell, which can be a neighbour's dangling bond's. A small v is a vacancy.", "notes_with_values_in_HSE06_unless_they_name_another_method": ["Some of these results are doubtful; see the notes after them."], "band_gap_eV": {"HSE06": 5.6, "PBE0": 6.32, "r2SCAN": 4.88}, "binding_energies": {"at_fixed_charge": [{"reaction": "Hf_Al(+1) + Zn_Al(0) → Hf_Al–Zn_Al(+1)", "binding_eV": {"HSE06": 0.16, "PBE0": 0.16, "r2SCAN": 0.17, "r2SCAN_in_the_large_cell": 0.17}}, {"reaction": "Hf_Al(+1) + Zn_Al(-1) → Hf_Al–Zn_Al(0)", "binding_eV": {"HSE06": 0.65, "PBE0": 0.65, "r2SCAN": 0.66, "r2SCAN_in_the_large_cell": 0.65}}, {"reaction": "Hf_Al(0) + Zn_Al(-1) → Hf_Al–Zn_Al(-1)", "binding_eV": {"HSE06": 0.21, "PBE0": 0.21, "r2SCAN": 0.2, "r2SCAN_in_the_large_cell": 0.21}}], "by_fermi_level_in_HSE06": [{"fermi_level": "the valence band's top", "reaction": "Hf_Al(+1) + Zn_Al(+1) + e⁻ → Hf_Al–Zn_Al(+1)", "binding_eV": {"HSE06": 0.03}}, {"fermi_level": "mid-gap", "reaction": "Hf_Al(+1) + Zn_Al(-1) → Hf_Al–Zn_Al(0)", "binding_eV": {"HSE06": 0.65}}, {"fermi_level": "the conduction band's bottom", "reaction": "Hf_Al(-1) + Zn_Al(-1) → Hf_Al–Zn_Al(-1) + e⁻", "binding_eV": {"HSE06": 0.06}}], "between_neutral_defects_in_HSE06": {"binding_eV": {"HSE06": 4.69}, "with_their_carriers_in_the_crystal": []}, "further_apart_in_r2SCAN": {"charge": 0, "about": "Some pairings beyond nearest neighbours, on the nearest pair's kinds of site, each relaxed once at its spin, with no search. A negative energy means that it's bound more strongly.", "pairings": [{"sites_apart_Å": 4.37, "energy_above_the_nearest_pair_eV": {"r2SCAN": 0.23}}, {"sites_apart_Å": 4.37, "energy_above_the_nearest_pair_eV": {"r2SCAN": 0.24}}]}}, "stable_charges_in_HSE06": [1, 0, -1], "charge_transition_levels": [{"transition": "(+1/0)", "above_valence_band_eV": {"HSE06": 0.41, "PBE0": 0.77, "r2SCAN": 0.07, "r2SCAN_in_the_large_cell": 0.08}, "below_conduction_band_in_HSE06_eV": 5.19}, {"transition": "(0/-1)", "above_valence_band_eV": {"HSE06": 5.38, "PBE0": 5.76, "r2SCAN": 4.78, "r2SCAN_in_the_large_cell": 4.77}, "below_conduction_band_in_HSE06_eV": 0.22}], "levels_at_or_just_beyond_an_edge_in_HSE06": [{"transition": "(-1/-2)", "above_valence_band_eV": {"HSE06": 5.95, "r2SCAN": 5.33}, "below_conduction_band_in_HSE06_eV": -0.35}], "parts_alone": {"Hf_Al": {"stable_charges_in_HSE06": [1, 0, -1], "charge_transition_levels": [{"transition": "(+1/0)", "above_valence_band_eV": {"HSE06": 4.94, "PBE0": 5.32, "r2SCAN": 4.33, "r2SCAN_in_the_large_cell": 4.34}, "below_conduction_band_in_HSE06_eV": 0.66}, {"transition": "(0/-1)", "above_valence_band_eV": {"HSE06": 5.45, "PBE0": 5.83, "r2SCAN": 4.87, "r2SCAN_in_the_large_cell": 4.87}, "below_conduction_band_in_HSE06_eV": 0.15}]}, "Zn_Al": {"stable_charges_in_HSE06": [1, 0, -1], "charge_transition_levels": [{"transition": "(+1/0)", "above_valence_band_eV": {"HSE06": 0.13, "PBE0": 0.48, "r2SCAN": -0.14, "r2SCAN_in_the_large_cell": -0.15}, "below_conduction_band_in_HSE06_eV": 5.47}, {"transition": "(0/-1)", "above_valence_band_eV": {"HSE06": 0.9, "PBE0": 1.27, "r2SCAN": 0.55, "r2SCAN_in_the_large_cell": 0.56}, "below_conduction_band_in_HSE06_eV": 4.7}]}}, "states": [{"method": "HSE06", "charge": 2, "stable_for_fermi_levels_eV": null, "net_spin_μB": 2, "structure": "One Hf lies on a 4-fold site of Al, with 5 N at 2.02 to 2.92 Å. One Zn lies on a 4-fold site of Al, with 4 N at 1.94 to 2.09 Å. Those two atoms are 3.09 Å apart. Its largest moments, in μB, are 0.55 on N, 0.46 on N, 0.38 on N and 0.11 on Zn.", "energy_eV": {"HSE06": -17961.607}, "of_which_Kumagai_Oba_correction_eV": 1.225}, {"method": "HSE06", "charge": 1, "stable_for_fermi_levels_eV": [0.0, 0.41], "net_spin_μB": 1, "structure": "One Zn lies on a 4-fold site of Al, with 4 N at 1.96 to 2.19 Å. One Hf lies on a 4-fold site of Al, with 5 N at 2.02 to 2.94 Å. Those two atoms are 3.07 Å apart. Its largest moments, in μB, are 0.61 on N.", "energy_eV": {"HSE06": -17961.999}, "of_which_Kumagai_Oba_correction_eV": 0.424, "nearest_atoms": ["Zn -0.80 -0.46 1.23", "Hf 0.80 0.46 -1.23", "N -2.41 0.52 0.72", "N -0.76 -2.35 0.72", "N 0.89 0.52 0.79", "N 2.47 -0.51 -1.80", "N 0.80 2.41 -1.80", "N -0.89 -0.51 -1.78", "N -0.76 -0.44 3.41"], "next_state_found": {"method": "HSE06", "higher_by_eV": {"HSE06": 0.11}, "net_spin_μB": 1, "structure": "One Zn lies on a 4-fold site of Al, with 4 N at 1.95 to 2.20 Å. One Hf lies on a 4-fold site of Al, with 5 N at 2.01 to 2.93 Å. Those two atoms are 3.18 Å apart. Its largest moments, in μB, are 0.62 on N."}}, {"method": "HSE06", "charge": 0, "stable_for_fermi_levels_eV": [0.41, 5.38], "net_spin_μB": 0, "structure": "One Zn lies on a 4-fold site of Al, with 4 N at 2.01 to 2.06 Å. One Hf lies on a 4-fold site of Al, with 4 N at 1.99 to 2.03 Å. Those two atoms are 3.17 Å apart.", "energy_eV": {"HSE06": -17961.59}, "of_which_Kumagai_Oba_correction_eV": 0, "nearest_atoms": ["Zn -0.79 -0.46 1.29", "Hf 0.79 0.46 -1.29", "N 0.92 0.53 0.69", "N -0.75 -0.43 3.30", "N -2.40 0.52 0.61", "N -0.75 -2.35 0.61", "N 2.48 -0.51 -1.88", "N 0.80 2.40 -1.88", "N -0.89 -0.52 -1.89"], "next_state_found": {"method": "HSE06", "higher_by_eV": {"HSE06": 0.02}, "net_spin_μB": 0, "structure": "One Hf lies on a 4-fold site of Al, with 5 N at 1.98 to 2.90 Å. One Zn lies on a 4-fold site of Al, with 4 N at 1.98 to 2.07 Å. Those two atoms are 3.05 Å apart."}}, {"method": "HSE06", "charge": -1, "stable_for_fermi_levels_eV": [5.38, 5.6], "net_spin_μB": 1, "structure": "One Hf lies on a 4-fold site of Al, with 5 N at 2.04 to 2.90 Å. One Zn lies on a 4-fold site of Al, with 4 N at 2.00 to 2.05 Å. Those two atoms are 3.06 Å apart. Its largest moments, in μB, are 0.33 on Hf.", "energy_eV": {"HSE06": -17956.208}, "of_which_Kumagai_Oba_correction_eV": -0.043, "nearest_atoms": ["Hf -0.85 -0.49 1.17", "Zn 0.85 0.49 -1.17", "N 2.47 -0.49 -1.81", "N 0.81 2.39 -1.81", "N -2.45 0.62 0.59", "N -0.70 -2.44 0.59", "N -0.86 -0.49 -1.73", "N 0.92 0.53 0.88", "N -0.72 -0.42 3.30"], "next_state_found": {"method": "HSE06", "higher_by_eV": {"HSE06": 0.04}, "net_spin_μB": 1, "structure": "One Zn lies on a 4-fold site of Al, with 4 N at 2.01 to 2.05 Å. One Hf lies on a 4-fold site of Al, with 4 N at 2.01 to 2.14 Å. Those two atoms are 3.08 Å apart. Its largest moments, in μB, are 0.30 on Hf."}}, {"method": "HSE06", "charge": -2, "stable_for_fermi_levels_eV": null, "net_spin_μB": 2, "structure": "One Hf lies on a 4-fold site of Al, with 4 N at 2.03 to 2.18 Å. One Zn lies on a 4-fold site of Al, with 4 N at 2.01 to 2.03 Å. Those two atoms are 2.99 Å apart. Its largest moments, in μB, are 0.64 on Hf.", "energy_eV": {"HSE06": -17950.259}, "of_which_Kumagai_Oba_correction_eV": 0.32}], "search": {"charges_tried": [-2, -1, 0, 1, 2, 3, 4], "r2SCAN_relaxations_in_the_small_cell": 359, "r2SCAN_relaxations_in_the_main_cell": 28, "HSE06_relaxations": 16}, "host_crystal": {"lattice": "relaxed in r²SCAN", "primitive_cell_Å": ["3.1066 0.0000 0.0000", "-1.5533 2.6904 0.0000", "0.0000 0.0000 4.9785"], "atoms_Å": ["Al 0.0000 1.7936 0.0010", "Al 1.5533 0.8968 2.4902", "N 0.0000 1.7936 1.9008", "N 1.5533 0.8968 4.3900"], "static_permittivity_in_r2SCAN_xx_yy_zz": [7.7, 7.7, 9.1], "supercells": {"small": {"atoms": 72, "nearest_image_Å": 9.6}, "main": {"atoms": 160, "nearest_image_Å": 12.4, "matrix": [[-4, 0, 0], [1, -2, 2], [2, 5, 0]], "k_point": [0.188, 0.145, 0.25]}, "large": {"atoms": 320, "nearest_image_Å": 15.9}}}, "notes_on_the_results": {"notes_with_values_in_HSE06_unless_they_name_another_method": ["Hf_Al–Zn_Al(-2) has another spin within 0.1 eV, so its spin is undecided.", "Hf_Al(-1) has another spin within 0.1 eV, so its spin is undecided."]}, "run_times": ["search of many r²SCAN relaxations, four at a time, in the small cell, 11 runs (72 atoms): 377 to 983 s each on 16 vCPUs (AMD EPYC, Intel Xeon).", "r²SCAN relaxation, in the main cell, 32 runs: 26 to 120 s each on 8 vCPUs (AMD EPYC, Intel Xeon).", "HSE06 band edges, in the primitive cell (4 atoms): 8 s on 32 vCPUs (AMD EPYC).", "r²SCAN band edges, in the primitive cell, 2 runs (4 atoms): 6 to 10 s each on 32 vCPUs (AMD EPYC).", "HSE06 relaxation, in the main cell, 17 runs: 5 to 12 s each on one H100.", "r²SCAN relaxation, in the large cell: 29 s on 32 vCPUs (AMD EPYC).", "r²SCAN relaxation, in the large cell, 3 runs: 5 to 7 s each on one H100.", "PBE0 relaxation, in the main cell, 4 runs: 4 to 7 s each on one H100.", "PBE0 band edges, in the primitive cell (4 atoms): 9 s on 32 vCPUs (AMD EPYC)."]}